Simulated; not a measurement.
{"formula": "PdIn2", "space_group": "I4/mcm", "property": "orbital make-up of the electronic states", "method": {"name": "r²SCAN, with Löwdin's projections of the states", "program": "our DFT code", "known_error": "In our tests on 61 crystals, our DFT code and VASP agreed within 0.05 eV on a centre and 1 point on a share nine times in ten, but another choice of orbitals often changes a share by 10 to 60% of itself, and typically moves a centre by 0.1 eV, or by 0.3 for an early metal's d and 0.7 for a metal's p."}, "notes": ["Our DFT code projects the states on free atoms' orbitals, made orthogonal by Löwdin's method, and our own script averages over energy, so counts and shares are approximate.", "A shell's centre is the mean energy of the middle 80% of its filled states, over all its element's atoms, and its marks are the means around their 10% and 90% points. Its count includes its share of the bonds, so a formally empty shell has one too.", "Energies are from the Fermi level, and states are counted down to −12 eV, or −17 for In 5s and In 5p. A shell may have gaps between its marks, so its centre is a mean and needn't be a level. Weight in a distant band can pull a mark far out, and the centre too.", "Densities of states are of both spins, and are converged to about 5%, except beside narrow peaks and in dips. Those at the Fermi level are averaged over about 0.1 eV, so beside a steep edge they take in its tail.", "The rest of the states lies in shells that aren't named, such as most elements' outer s, or in no orbital, as between the atoms. Most metals' empty p shells aren't projected on, so their neighbours' counts and shares take in part of that weight.", "These states are calculated without spin–orbit coupling, which would split In 5p."], "values": {"filled_shells": {"Pd 4d": {"electrons_per_atom": 9.3, "centre_eV": -3.43, "lower_mark_eV": -5.0, "upper_mark_eV": -2.0}, "In 5s": {"electrons_per_atom": 1.2, "centre_eV": -5.18, "lower_mark_eV": -8.5, "upper_mark_eV": -1.1}, "In 5p": {"electrons_per_atom": 1.8, "centre_eV": -3.6, "lower_mark_eV": -7.7, "upper_mark_eV": -0.6}}, "states_at_the_fermi_level_per_eV_per_atom": 0.38, "mean_states_per_eV_per_atom_in_ranges_from_the_fermi_level": {"−1.5 to 0 eV": 0.41, "−0.3 to 0 eV": 0.35, "0 to 0.3 eV": 0.41, "0 to 1.5 eV": 0.35}, "shares_at_the_fermi_level_percent": {"In 5p": 61, "In 5s": 18, "Pd 4d": 16, "the rest": 5}, "states_at_the_fermi_level_per_eV_per_atom_of_its_element": {"Pd 4d": 0.19, "In 5s": 0.1, "In 5p": 0.35}}, "structure": {"cell": {"a": 6.568, "c": 5.702}, "sites": [["Pd", "4a", 0, 0, 0.25], ["In", "8h", 0.167, 0.667, 0]], "relaxed_in": "r²SCAN", "starting_structure": "a calculated one from the Alexandria database"}, "ground_state": {"method": "r²SCAN", "program": "our DFT code", "energy_above_hull_meV_per_atom": 54, "magnetic_order": "none"}, "notes_on_the_results": {"notes": ["Within 1.5 eV of the Fermi level the density of states, per eV and atom and averaged over about 0.1 eV, is highest (0.46) at −1.30 eV. Within 1.5 eV of the Fermi level it is lowest (0.26) at +1.35 eV.", "The remaining notes are on the crystal's structure and ground state.", "The crystal's relaxation began in space group Fmmm with 6 atoms in the primitive cell, and ended within 0.03 Å of the higher symmetry of space group I4/mcm.", "Another structure of this formula, one built by analogy with a form of PtIn₂, in space group Fm-3m, lies 44 meV per atom below the crystal."]}, "run_times": {"this_property": ["Our DFT code, r²SCAN single point with density of states (6 atoms, 8×8×8 k-mesh, 15×15×15 k-mesh for the density of states): 8 s on 16 vCPUs (AMD EPYC)."]}}